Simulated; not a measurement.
{"formula": "TiMo2Se4S2", "space_group": "P3m1", "property": "Seebeck coefficient against doping and temperature", "of": {"carriers": "holes"}, "method": {"name": "Boltzmann equation at a constant relaxation time, on r²SCAN's bands with spin–orbit coupling and without rVV10", "program": "The DFT code and BoltzTraP2 26.3.1", "known_error": "In our tests on six undoped semimetals at 300 K, it had the wrong sign in four, and missed the measured coefficients by 9 to 177 μV/K. In later tests with the DFT code on ScAs and WSi₂, whose bands overlap by over 1 eV, it had the right signs, and missed their small coefficients by up to 7 μV/K. Our only test on a doped crystal whose bands overlap by over 0.1 eV in r²SCAN was Cu₃SbSe₄, which is really a semiconductor, and there it missed measured coefficients by up to 340 μV/K. Our checks add no k-points between the lines that a note describes, so a value can occasionally be off by several times what they show, above all where many bands cross near an edge, as in a supercell."}, "notes": ["Each mass is that of one parabolic band with as many holes and the same conductivity or Seebeck coefficient. Those are of the holes alone, and count the undoped crystal's own among them.", "The values without an axis are for grains of all orientations side by side.", "While one sign of carrier conducts, the coefficient depends on how the relaxation time changes with energy, and not on its length. The second set of values has scattering in proportion to the density of states, which in doped crystals missed measurements by more, nearly always falling short, and sometimes had the wrong sign. Among undoped semimetals it had the measured sign in CoSi, NbP, NbAs, TaAs and ScAs, but on r²SCAN's bands not in Fe₂VAl.", "Doping only moves the Fermi level in the static crystal's bands, which is crude at 10²¹ per cm³. Phonon drag and polarons are left out, and whether the crystal can be so doped or so heated isn't calculated."], "caution": "Some of these results are doubtful; see the notes after them.", "structure": {"cell": {"a": 3.315, "c": 19.614}, "sites": [["Ti", "1a", 0, 0, 0], ["Mo", "1a", 0, 0, 0.348], ["Mo", "1b", "1/3", "2/3", 0.6791], ["Se", "1a", 0, 0, 0.595], ["Se", "1a", 0, 0, 0.7635], ["Se", "1b", "1/3", "2/3", 0.2637], ["Se", "1b", "1/3", "2/3", 0.4322], ["S", "1b", "1/3", "2/3", 0.0764], ["S", "1b", "1/3", "2/3", 0.9233]], "relaxed_in": "r²SCAN+rVV10", "starting_structure": "a calculated one from the Alexandria database"}, "values": {"net_doping_per_cm3": [1e+18, 1e+19, 1e+20, 1e+21], "seebeck_coefficient_microvolt_per_K": {"300 K": [-39, -38, -25, 51], "600 K": [3, 5, 17, 83], "900 K": [41, 42, 49, 93]}, "seebeck_coefficient_with_scattering_by_density_of_states_microvolt_per_K": {"300 K": [84, 83, 72, 12], "600 K": [55, 54, 49, 13], "900 K": [47, 46, 44, 24]}, "seebeck_coefficient_by_axis_microvolt_per_K": {"a": {"300 K": [-40, -39, -26, 40], "600 K": [-5, -3, 8, 71], "900 K": [26, 27, 34, 83]}, "c": {"300 K": [-20, -20, -18, 125], "600 K": [172, 174, 186, 153], "900 K": [217, 217, 214, 151]}}, "conductivity_over_relaxation_time_1e18_per_ohm_m_s": {"300 K": [8.8, 8.7, 8.4, 23], "600 K": [12, 12, 12, 23], "900 K": [17, 17, 17, 26]}, "conductivity_over_relaxation_time_by_axis_1e18_per_ohm_m_s": {"a": {"300 K": [13, 13, 12, 31], "600 K": [17, 17, 17, 30], "900 K": [23, 23, 24, 33]}, "c": {"300 K": [0.99, 0.99, 0.95, 9.1], "600 K": [1.6, 1.6, 1.8, 9.9], "900 K": [4.0, 4.0, 4.3, 11]}}, "undoped_seebeck_coefficient_microvolt_per_K": {"300 K": -39, "600 K": 3, "900 K": 41}, "undoped_seebeck_coefficient_with_scattering_by_density_of_states_microvolt_per_K": {"300 K": 84, "600 K": 55, "900 K": 47}, "undoped_seebeck_coefficient_by_axis_microvolt_per_K": {"a": {"300 K": -40, "600 K": -5, "900 K": 26}, "c": {"300 K": -20, "600 K": 172, "900 K": 217}}, "undoped_conductivity_over_relaxation_time_1e18_per_ohm_m_s": {"300 K": 8.8, "600 K": 12, "900 K": 17}, "undoped_conductivity_over_relaxation_time_by_axis_1e18_per_ohm_m_s": {"a": {"300 K": 13, "600 K": 17, "900 K": 23}, "c": {"300 K": 0.99, "600 K": 1.6, "900 K": 3.9}}, "undoped_carriers_of_each_sign_per_cm3": {"300 K": 2.7e+20, "600 K": 3.8e+20, "900 K": 5.6e+20}, "fermi_level_below_the_valence_band_top_eV": {"300 K": [0.16, 0.16, 0.17, 0.36], "600 K": [0.19, 0.2, 0.21, 0.35], "900 K": [0.22, 0.22, 0.23, 0.34]}, "conductivity_mass_in_electron_masses": {"300 K": [1.3, 1.3, 1.3, 1.2], "600 K": [1.3, 1.3, 1.3, 1.2], "900 K": [1.3, 1.3, 1.3, 1.3]}, "seebeck_mass_in_electron_masses": {"300 K": [0.77, 0.77, 0.77, 1.7], "600 K": [1.1, 1.1, 1.1, 1.6], "900 K": [1.3, 1.3, 1.4, 1.6]}, "highest_power_factor_over_relaxation_time_1e10_W_per_m_K2_s": {"300 K": 6.1, "600 K": 16, "900 K": 22}, "doping_at_that_power_factor_per_cm3": {"300 K": 1e+21, "600 K": 1e+21, "900 K": 1e+21}, "seebeck_coefficient_at_that_power_factor_microvolt_per_K": {"300 K": 51, "600 K": 83, "900 K": 93}, "overlap_of_these_bands_eV": 0.15}, "ground_state": {"method": "r²SCAN+rVV10", "program": "dft", "energy_above_hull_meV_per_atom": 70, "magnetic_order": "none"}, "notes_on_the_results": {"notes": ["The undoped crystal's own electrons and holes change the coefficient by 10 μV/K or more up to 10²⁰ per cm³ at 300 K, up to 10²⁰ at 600 K and up to 10²¹ at 900 K, and the second set's often at heavier doping and lower temperature too. Those values, of which some even have their sign reversed, hang on the overlap, and on giving electrons and holes the same relaxation time. r²SCAN can close a real gap. HSE06 gives these bands a gap of 0.05 eV.", "The bands have an overlap of 0.15 eV, against an overlap of 0.15 eV without spin–orbit coupling. A narrow gap or an overlap can change much with the method, and these results with it.", "The sums count the calculated bands' states within 1.2 eV of the band edges, with BoltzTraP2's limit on the Fermi function's argument (fd._FD_XMAX) set to 60. For the second set, our script finds the mean squared velocity at each energy in bins of 0.005 meV, on up to eight randomly shifted k-meshes.", "BoltzTraP2 interpolated the bands from 675 k-points that symmetry leaves distinct, and misses further points near the edges by about 1 meV. The crystal's lattice planes lie up to 19.6 Å apart, so each k-point near a band edge was put on a line of 16 across the zone, at right angles to those planes. As a check, the sums were repeated with lines of half as many, and with a Fourier series that is smoother from one line to the next, and on a coarser mesh of the interpolated bands, each time with other random shifts. That changes the given tables of Seebeck coefficients and conductivities by 2% or less, with a coefficient's size taken as at least 86 μV/K and at most 500.", "If the real crystal has a gap, even HSE06 may leave it too narrow or closed, since the structure was relaxed without one, which can move the bonds that set it.", "The undoped values hang on the overlap, and the coefficient above all on the assumption that electrons and holes have the same relaxation time. At 300 K the two sets disagree even in its sign, so the bands alone don't settle it.", "The highest power factor is sought among the dopings of 10¹⁷ to 10²¹ per cm³ that give the coefficient the carriers' own sign, and leave the Fermi level within 0.5 eV of the overlap. At 300, 600 and 900 K it is still rising at one of those limits. At 300, 600 and 900 K its coefficient is under 100 μV/K in size, so the carriers' own conduction of heat would leave a poor thermoelectric.", "The remaining notes are on the crystal's structure and ground state.", "The ground state's bands, in r²SCAN+rVV10, touch or overlap only slightly, and that functional can close a real gap."]}, "run_times": {"this_property": ["r²SCAN single point, 2 runs (9 atoms): 17 s (98 k-points) and 41 s (450 k-points) on 4 vCPUs (Intel Xeon).", "r²SCAN single point with band energies, 2 runs (9 atoms, 288 k-points): 22 s (bands at 172 k-points) and 28 s (bands at 428 k-points) on 16 vCPUs (Intel Xeon).", "r²SCAN single point with band energies (9 atoms, 288 k-points, bands at 14 k-points): 56 s on 4 vCPUs (Intel Xeon).", "r²SCAN+SOC single point with band energies, 3 runs (9 atoms, 441 k-points): from 40 s (bands at 14 k-points) to 68 s (bands at 159 k-points) on 16 vCPUs (Intel Xeon), summing to 2.5 min.", "r²SCAN+SOC single point with band energies, 3 runs (9 atoms, 441 k-points, bands at 172 k-points): 4.1 to 4.4 min each on 4 vCPUs (Intel Xeon), summing to 13 min.", "BoltzTraP2, band interpolation and Boltzmann transport, 4 runs (9 atoms, 14 bands): from 20 s (343 irreducible k-points) to 92 s (675 irreducible k-points) on 4 vCPUs (AMD EPYC), summing to 4.1 min.", "Together these used 2.1 vCPU-hours."]}}